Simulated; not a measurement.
{"material": "monolayer WS₂ on Ga(010)", "family": "contacts to monolayer semiconductors", "design": {"channel": "WS2", "contact": "Ga", "face": null}, "system": "monolayer WS₂ on Ga(010)", "channel": "WS₂", "contact": "Ga", "contact_structure": "α-gallium", "contact_face": "(010)", "method": "One unstrained sheet on a slab of the contact, relaxed in r²SCAN+rVV10 by our DFT code, with 0.1 eV of Gaussian smearing, from a structure that the learned potential PET-MAD had chosen and relaxed. The Fermi level and the electrostatic potential are from r²SCAN+rVV10 single points in our DFT code. The work of separation is from r²SCAN+rVV10 single points on the whole and its two parts, in our DFT code. The free sheet's HSE06 band edges, from our DFT code, with corrections for spin–orbit coupling and the k-mesh from r²SCAN+rVV10 in VASP 6.6.1 (our patched build), are placed by the electrostatic potential at the sheet's innermost atoms. The values are the cells' weighted mean. The contact's top face has distorted and its underside hasn't, so the change in the vacuum level is counted from that top face, with the sheet removed and the contact's atoms left in place. That face's work function is from a single point on each bare slab, in r²SCAN+rVV10 in our DFT code, and wasn't checked against experiment.", "check_against_measurements": {"summary": "Against published spectra of 18 monolayers on clean conductors (such as those of Bruix et al.), hole barriers were 0.20 eV off (root mean square, and 0.64 at worst), and the change from one channel to another 0.13 eV off, while three monolayer transistors' electron barriers (Xing et al. and Liu et al.) were 0.16 to 0.63 eV under the calculated ones. The change from one contact to another is much less sure: in those spectra it was 0.23 eV off, no better than predicting no change (0.20), and in devices, mostly of thicker flakes that were calculated as one sheet, it was 0.34 eV off against 0.42, a gain that rests on one laboratory's series, with only 5 of 14 large calculated changes measured at half their size or more. One more measured contact gave no result, as its relaxation didn't settle. A later comparison, with one spectrum each of MoSSe, WSSe, PtTe₂, phosphorene, arsenene and PbI₂ (such as that of Sakano et al.), was worse: their hole barriers were 0.38 eV off (0.73 for phosphorene), and a change of channel 0.41 eV, against 0.73 for predicting none. Beyond those, only the dichalcogenides of Mo and W, PtSe₂, InSe and GaSe were compared. The other properties, the metallic compounds and most of the other contacts weren't.", "properties": {"electron barrier": {"bar": "missed, with an error of 0.23 eV in a change of contact in spectra, against 0.20 for predicting no change, though it met the bar in devices and, over all the spectra, for a change of channel", "least_change_taken_as_resolved": "0.45 eV"}, "hole barrier": {"bar": "missed, with an error of 0.23 eV in a change of contact in spectra, against 0.20 for predicting no change, though it met the bar in devices and, over all the spectra, for a change of channel", "least_change_taken_as_resolved": "0.45 eV"}}, "failed": {"a barrier's change between two contacts, against spectra": "an error in a change of 0.23 eV, against a bar of 0.40 and 0.20 for predicting no change, though it beat that against devices"}}, "limits": "This is an ideal, clean and static contact to an undoped sheet, unlike a metal that is evaporated straight onto one. The free sheet's edges are moved rigidly, which leaves out the contact's screening of the gap and the mixing of their states. Barriers read from transistors can be far lower. Only pure Fe, Co and Ni have spin, and no charge density wave is looked for, though a contact's free top layer can relax into one. The sheet can shift one thin slab's work function by up to about 0.3 eV.", "definitions": "The electron barrier is the sheet's conduction edge less the Fermi level, and the hole barrier the Fermi level less its valence edge. The spacing is between the two facing planes of atoms. The work of separation parts the two without letting either relax.", "free_sheet": {"structure": "2H", "lattice_A": [3.17, 3.17], "ionisation_energy_eV": 5.89, "electron_affinity_eV": 3.823}, "values": {"electron_barrier_eV": 0.696, "hole_barrier_eV": 1.37, "work_function_of_slab_underside_eV": 4.803, "work_function_of_bare_top_face_eV": 4.57, "vacuum_level_change_on_adding_sheet_eV": -0.009, "rigid_work_of_separation_J_per_m2": 0.353, "spacing_between_outer_planes_A": 3.098}, "cells": [{"contact_thickness": "6 planes", "contact_strains": [0.0051, -0.0116], "area_A2": 139.2, "weight": 0.5, "values": {"electron_barrier_eV": 0.641, "hole_barrier_eV": 1.425, "work_function_of_slab_underside_eV": 4.753, "work_function_of_bare_top_face_eV": 4.524, "vacuum_level_change_on_adding_sheet_eV": -0.02, "rigid_work_of_separation_J_per_m2": 0.354, "spacing_between_outer_planes_A": 3.126}, "largest_force_eV_per_A": 0.037, "structure_from_learned_potential": {"cell_A": [[-6.339, 0.0, 0.0], [-3.17, -21.959, 0.0], [0.0, 0.0, 29.432]], "symbols": ["W", "S", "S", "W", "S", "S", "W", "S", "S", "W", "S", "S", "W", "S", "S", "W", "S", "S", "W", "S", "S", "W", "S", "S", "W", "S", "S", "W", "S", "S", "W", "S", "S", "W", "S", "S", "W", "S", "S", "W", "S", "S", "W", "S", "S", "W", "S", "S", "Ga", "Ga", "Ga", "Ga", "Ga", "Ga", "Ga", "Ga", "Ga", "Ga", "Ga", "Ga", "Ga", "Ga", "Ga", "Ga", "Ga", "Ga", "Ga", "Ga", "Ga", "Ga", "Ga", "Ga", "Ga", "Ga", "Ga", "Ga", "Ga", "Ga", "Ga", "Ga", "Ga", "Ga", "Ga", "Ga", "Ga", "Ga", "Ga", "Ga", "Ga", "Ga", "Ga", "Ga", "Ga", "Ga", "Ga", "Ga", "Ga", "Ga", "Ga", "Ga", "Ga", "Ga", "Ga", "Ga", "Ga", "Ga", "Ga", "Ga", "Ga", "Ga", "Ga", "Ga", "Ga", "Ga", "Ga", "Ga", "Ga", "Ga", "Ga", "Ga", "Ga", "Ga", "Ga", "Ga", "Ga", "Ga", "Ga", "Ga", "Ga", "Ga", "Ga", "Ga"], "positions_A": [[-15.588, -39.127, 20.782], [-15.584, -37.254, 22.293], [-15.583, -37.339, 19.166], [-12.421, -39.13, 20.787], [-12.415, -37.253, 22.299], [-12.419, -37.346, 19.175], [-13.997, -36.379, 20.703], [-14.0, -34.523, 22.235], [-13.992, -34.571, 19.115], [-15.586, -33.629, 20.656], [-15.581, -31.802, 22.218], [-15.584, -31.795, 19.09], [-10.829, -36.38, 20.699], [-10.829, -34.526, 22.234], [-10.827, -34.574, 19.108], [-12.411, -33.631, 20.655], [-12.412, -31.803, 22.217], [-12.414, -31.797, 19.087], [-13.995, -30.882, 20.652], [-13.995, -29.09, 22.259], [-13.988, -29.017, 19.126], [-10.828, -30.882, 20.653], [-10.825, -29.09, 22.257], [-10.825, -29.021, 19.123], [-12.409, -28.145, 20.718], [-12.412, -26.36, 22.347], [-12.41, -26.263, 19.224], [-14.0, -25.402, 20.809], [-14.003, -23.6, 22.425], [-14.007, -23.542, 19.305], [-9.241, -28.142, 20.715], [-9.242, -26.36, 22.345], [-9.244, -26.267, 19.213], [-10.827, -25.398, 20.809], [-10.834, -23.599, 22.426], [-10.832, -23.542, 19.3], [-12.418, -22.654, 20.87], [-12.414, -20.818, 22.432], [-12.414, -20.841, 19.302], [-9.25, -22.656, 20.875], [-9.246, -20.814, 22.432], [-9.243, -20.839, 19.311], [-10.834, -19.909, 20.85], [-10.836, -18.045, 22.375], [-10.832, -18.118, 19.246], [-7.656, -19.914, 20.855], [-7.664, -18.046, 22.377], [-7.666, -18.123, 19.254], [-5.774, -5.895, 15.041], [-2.761, -3.121, 16.664], [-0.318, 0.184, 16.682], [-6.274, -12.518, 16.338], [-2.881, -9.321, 16.226], [-6.6, -18.846, 16.49], [-3.156, -15.647, 16.351], [-0.281, -3.623, 16.164], [-3.839, -0.67, 16.541], [-4.136, -19.423, 15.723], [-6.689, -9.916, 16.292], [-3.562, -6.818, 16.289], [-6.913, -16.211, 16.342], [-3.616, -13.091, 16.335], [-1.393, -7.653, 14.712], [-4.382, -3.69, 14.588], [-1.826, -1.435, 14.815], [-7.879, -14.123, 14.831], [-4.572, -11.037, 14.838], [-8.205, -20.352, 14.914], [-4.894, -17.11, 14.848], [-2.142, -5.11, 14.943], [-5.658, -1.461, 14.835], [-5.794, -21.011, 14.619], [-2.0, -11.505, 14.866], [-5.128, -8.447, 14.874], [-8.598, -17.707, 14.806], [-5.296, -14.528, 14.842], [-1.585, -4.706, 12.434], [-4.754, -1.568, 12.434], [-4.754, -20.391, 12.434], [-1.585, -10.98, 12.434], [-4.754, -7.843, 12.434], [-7.924, -17.254, 12.434], [-4.754, -14.117, 12.434], [-2.124, -2.102, 12.434], [-8.463, -20.925, 12.434], [-5.294, -17.788, 12.434], [-2.124, -8.376, 12.434], [-5.294, -5.239, 12.434], [-2.124, -14.65, 12.434], [-5.294, -11.514, 12.434], [-3.17, -6.274, 10.96], [-6.339, -3.137, 10.96], [-3.17, 0.0, 10.96], [-3.17, -12.548, 10.96], [-6.339, -9.411, 10.96], [-3.17, -18.822, 10.96], [-6.339, -15.685, 10.96], [-3.709, -3.671, 10.96], [-0.539, -0.534, 10.96], [-6.878, -19.356, 10.96], [-3.709, -9.945, 10.96], [-6.878, -6.808, 10.96], [-3.709, -16.219, 10.96], [-6.878, -13.082, 10.96], [-3.17, -3.137, 8.539], [-3.17, -21.959, 8.539], [-6.339, -18.822, 8.539], [-3.17, -9.411, 8.539], [-6.339, -6.274, 8.539], [-3.17, -15.685, 8.539], [-6.339, -12.548, 8.539], [-3.709, -0.534, 8.539], [-3.709, -19.356, 8.539], [-6.878, -16.219, 8.539], [-3.709, -6.808, 8.539], [-0.539, -3.671, 8.539], [-3.709, -13.082, 8.539], [-6.878, -9.945, 8.539], [-4.754, -4.706, 7.0], [-1.585, -1.568, 7.0], [-7.924, -20.391, 7.0], [-4.754, -10.98, 7.0], [-1.585, -7.843, 7.0], [-4.754, -17.254, 7.0], [-7.924, -14.117, 7.0], [-5.294, -2.102, 7.0], [-5.294, -20.925, 7.0], [-8.463, -17.788, 7.0], [-5.294, -8.376, 7.0], [-2.124, -5.239, 7.0], [-5.294, -14.65, 7.0], [-2.124, -11.514, 7.0]]}, "structure_after_dft": {"cell_A": [[-6.339, 0.0, 0.0], [-3.17, -21.959, 0.0], [0.0, 0.0, 29.432]], "symbols": ["W", "S", "S", "W", "S", "S", "W", "S", "S", "W", "S", "S", "W", "S", "S", "W", "S", "S", "W", "S", "S", "W", "S", "S", "W", "S", "S", "W", "S", "S", "W", "S", "S", "W", "S", "S", "W", "S", "S", "W", "S", "S", "W", "S", "S", "W", "S", "S", "Ga", "Ga", "Ga", "Ga", "Ga", "Ga", "Ga", "Ga", "Ga", "Ga", "Ga", "Ga", "Ga", "Ga", "Ga", "Ga", "Ga", "Ga", "Ga", "Ga", "Ga", "Ga", "Ga", "Ga", "Ga", "Ga", "Ga", "Ga", "Ga", "Ga", "Ga", "Ga", "Ga", "Ga", "Ga", "Ga", "Ga", "Ga", "Ga", "Ga", "Ga", "Ga", "Ga", "Ga", "Ga", "Ga", "Ga", "Ga", "Ga", "Ga", "Ga", "Ga", "Ga", "Ga", "Ga", "Ga", "Ga", "Ga", "Ga", "Ga", "Ga", "Ga", "Ga", "Ga", "Ga", "Ga", "Ga", "Ga", "Ga", "Ga", "Ga", "Ga", "Ga", "Ga", "Ga", "Ga", "Ga", "Ga", "Ga", "Ga", "Ga", "Ga", "Ga", "Ga"], "positions_A": [[-15.94, -39.254, 20.748], [-15.938, -37.403, 22.278], [-15.938, -37.446, 19.139], [-12.773, -39.25, 20.768], [-12.766, -37.398, 22.29], [-12.771, -37.452, 19.161], [-14.349, -36.506, 20.713], [-14.354, -34.695, 22.296], [-14.345, -34.66, 19.165], [-15.936, -33.763, 20.739], [-15.934, -31.98, 22.356], [-15.934, -31.889, 19.227], [-11.183, -36.508, 20.706], [-11.179, -34.698, 22.291], [-11.186, -34.658, 19.156], [-12.767, -33.761, 20.753], [-12.762, -31.975, 22.359], [-12.764, -31.889, 19.223], [-14.347, -31.02, 20.824], [-14.346, -29.25, 22.465], [-14.348, -29.136, 19.33], [-11.178, -31.02, 20.822], [-11.177, -29.249, 22.464], [-11.173, -29.135, 19.331], [-12.761, -28.284, 20.937], [-12.763, -26.47, 22.541], [-12.766, -26.427, 19.434], [-14.35, -25.525, 20.99], [-14.344, -23.675, 22.534], [-14.347, -23.712, 19.401], [-9.591, -28.279, 20.942], [-9.591, -26.469, 22.543], [-9.591, -26.426, 19.416], [-11.174, -25.529, 20.991], [-11.177, -23.677, 22.536], [-11.17, -23.717, 19.413], [-12.76, -22.78, 20.952], [-12.762, -20.9, 22.45], [-12.77, -20.999, 19.318], [-9.592, -22.779, 20.956], [-9.599, -20.898, 22.449], [-9.594, -21.004, 19.317], [-11.184, -20.038, 20.845], [-11.19, -18.162, 22.346], [-11.185, -18.258, 19.209], [-8.01, -20.036, 20.858], [-8.012, -18.157, 22.352], [-8.022, -18.26, 19.225], [-5.321, -5.663, 15.031], [-2.604, -3.827, 16.755], [-1.058, 0.101, 16.416], [-6.466, -12.547, 16.51], [-3.006, -9.203, 16.097], [-6.679, -19.043, 16.417], [-3.312, -15.761, 16.245], [0.141, -3.633, 16.472], [-3.225, -1.342, 16.667], [-4.597, -19.765, 14.956], [-6.821, -9.945, 16.104], [-3.282, -6.547, 16.423], [-7.162, -16.485, 16.189], [-3.959, -13.227, 15.868], [-1.321, -7.681, 14.723], [-3.998, -3.4, 14.324], [-1.429, -2.217, 14.768], [-8.009, -14.095, 14.878], [-4.726, -10.903, 14.792], [-8.404, -20.532, 15.071], [-4.971, -17.28, 14.893], [-1.53, -5.169, 14.82], [-5.39, -1.244, 15.259], [-6.18, -21.916, 14.15], [-2.183, -11.515, 14.801], [-5.135, -8.243, 14.873], [-8.781, -17.983, 14.649], [-5.595, -14.808, 14.673], [-1.585, -4.706, 12.392], [-4.754, -1.568, 12.392], [-4.754, -20.391, 12.392], [-1.585, -10.98, 12.392], [-4.754, -7.843, 12.392], [-7.924, -17.254, 12.392], [-4.754, -14.117, 12.392], [-2.124, -2.102, 12.392], [-8.463, -20.925, 12.392], [-5.294, -17.788, 12.392], [-2.124, -8.376, 12.392], [-5.294, -5.239, 12.392], [-2.124, -14.65, 12.392], [-5.294, -11.514, 12.392], [-3.17, -6.274, 10.93], [-6.339, -3.137, 10.93], [-3.17, 0.0, 10.93], [-3.17, -12.548, 10.93], [-6.339, -9.411, 10.93], [-3.17, -18.822, 10.93], [-6.339, -15.685, 10.93], [-3.709, -3.671, 10.93], [-0.539, -0.534, 10.93], [-6.878, -19.356, 10.93], [-3.709, -9.945, 10.93], [-6.878, -6.808, 10.93], [-3.709, -16.219, 10.93], [-6.878, -13.082, 10.93], [-3.17, -3.137, 8.506], [-3.17, -21.959, 8.506], [-6.339, -18.822, 8.506], [-3.17, -9.411, 8.506], [-6.339, -6.274, 8.506], [-3.17, -15.685, 8.506], [-6.339, -12.548, 8.506], [-3.709, -0.534, 8.506], [-3.709, -19.356, 8.506], [-6.878, -16.219, 8.506], [-3.709, -6.808, 8.506], [-0.539, -3.671, 8.506], [-3.709, -13.082, 8.506], [-6.878, -9.945, 8.506], [-4.754, -4.706, 6.965], [-1.585, -1.568, 6.965], [-7.924, -20.391, 6.965], [-4.754, -10.98, 6.965], [-1.585, -7.843, 6.965], [-4.754, -17.254, 6.965], [-7.924, -14.117, 6.965], [-5.294, -2.102, 6.965], [-5.294, -20.925, 6.965], [-8.463, -17.788, 6.965], [-5.294, -8.376, 6.965], [-2.124, -5.239, 6.965], [-5.294, -14.65, 6.965], [-2.124, -11.514, 6.965]]}}, {"contact_thickness": "8 planes", "contact_strains": [0.0051, -0.0116], "area_A2": 139.2, "weight": 0.5, "values": {"electron_barrier_eV": 0.751, "hole_barrier_eV": 1.315, "work_function_of_slab_underside_eV": 4.854, "work_function_of_bare_top_face_eV": 4.616, "vacuum_level_change_on_adding_sheet_eV": 0.002, "rigid_work_of_separation_J_per_m2": 0.352, "spacing_between_outer_planes_A": 3.07}, "largest_force_eV_per_A": 0.025, "structure_from_learned_potential": {"cell_A": [[-6.339, 0.0, 0.0], [-3.17, -21.959, 0.0], [0.0, 0.0, 33.186]], "symbols": ["W", "S", "S", "W", "S", "S", "W", "S", "S", "W", "S", "S", "W", "S", "S", "W", "S", "S", "W", "S", "S", "W", "S", "S", "W", "S", "S", "W", "S", "S", "W", "S", "S", "W", "S", "S", "W", "S", "S", "W", "S", "S", "W", "S", "S", "W", "S", "S", "Ga", "Ga", "Ga", "Ga", "Ga", "Ga", "Ga", "Ga", "Ga", "Ga", "Ga", "Ga", "Ga", "Ga", "Ga", "Ga", "Ga", "Ga", "Ga", "Ga", "Ga", "Ga", "Ga", "Ga", "Ga", "Ga", "Ga", "Ga", "Ga", "Ga", "Ga", "Ga", "Ga", "Ga", "Ga", "Ga", "Ga", "Ga", "Ga", "Ga", "Ga", "Ga", "Ga", "Ga", "Ga", "Ga", "Ga", "Ga", "Ga", "Ga", "Ga", "Ga", "Ga", "Ga", "Ga", "Ga", "Ga", "Ga", "Ga", "Ga", "Ga", "Ga", "Ga", "Ga", "Ga", "Ga", "Ga", "Ga", "Ga", "Ga", "Ga", "Ga", "Ga", "Ga", "Ga", "Ga", "Ga", "Ga", "Ga", "Ga", "Ga", "Ga", "Ga", "Ga", "Ga", "Ga", "Ga", "Ga", "Ga", "Ga", "Ga", "Ga", "Ga", "Ga", "Ga", "Ga", "Ga", "Ga", "Ga", "Ga", "Ga", "Ga", "Ga", "Ga", "Ga", "Ga", "Ga", "Ga", "Ga", "Ga", "Ga", "Ga"], "positions_A": [[-13.278, -27.596, 24.489], [-13.277, -25.795, 26.093], [-13.276, -25.737, 22.963], [-10.11, -27.594, 24.496], [-10.11, -25.792, 26.098], [-10.105, -25.735, 22.968], [-11.693, -24.849, 24.547], [-11.692, -23.05, 26.154], [-11.69, -22.993, 23.026], [-13.277, -22.11, 24.602], [-13.278, -20.285, 26.185], [-13.278, -20.27, 23.058], [-8.523, -24.85, 24.546], [-8.522, -23.05, 26.155], [-8.523, -22.995, 23.028], [-10.107, -22.109, 24.606], [-10.108, -20.283, 26.186], [-10.109, -20.266, 23.065], [-11.695, -19.36, 24.622], [-11.692, -17.517, 26.178], [-11.687, -17.545, 23.055], [-8.522, -19.36, 24.616], [-8.52, -17.52, 26.178], [-8.522, -17.548, 23.047], [-10.104, -16.622, 24.6], [-10.109, -14.758, 26.127], [-10.106, -14.827, 23.003], [-11.696, -13.876, 24.541], [-11.693, -12.017, 26.072], [-11.697, -12.071, 22.955], [-6.939, -16.618, 24.595], [-6.94, -14.758, 26.125], [-6.937, -14.822, 22.993], [-8.523, -13.873, 24.535], [-8.523, -12.018, 26.072], [-8.523, -12.07, 22.942], [-10.104, -11.13, 24.486], [-10.108, -9.288, 26.034], [-10.102, -9.316, 22.904], [-6.941, -11.126, 24.49], [-6.94, -9.284, 26.035], [-6.934, -9.313, 22.901], [-8.524, -8.381, 24.457], [-8.525, -6.568, 26.047], [-8.525, -6.534, 22.918], [-5.354, -8.383, 24.462], [-5.355, -6.568, 26.048], [-5.361, -6.534, 22.926], [-6.249, -6.257, 20.044], [-3.121, -3.075, 20.024], [0.127, 0.107, 19.876], [-6.281, -12.589, 20.252], [-3.147, -9.406, 20.015], [-6.335, -18.797, 20.321], [-3.147, -15.668, 20.015], [-0.56, -3.713, 19.982], [-3.634, -0.488, 20.172], [-3.696, -19.33, 20.239], [-6.92, -10.05, 19.913], [-3.625, -6.817, 20.137], [-6.92, -16.266, 19.977], [-3.64, -13.083, 20.19], [-1.528, -7.824, 18.613], [-4.689, -4.699, 18.609], [-1.545, -1.479, 18.588], [-7.869, -14.089, 18.618], [-4.754, -11.041, 18.652], [-7.817, -20.271, 18.571], [-4.788, -17.284, 18.647], [-2.135, -5.265, 18.596], [-5.267, -2.084, 18.663], [-5.272, -20.821, 18.668], [-2.18, -11.582, 18.56], [-5.272, -8.379, 18.639], [-8.534, -17.808, 18.596], [-5.275, -14.616, 18.645], [-1.585, -4.706, 16.222], [-4.754, -1.568, 16.222], [-4.754, -20.391, 16.222], [-1.585, -10.98, 16.222], [-4.754, -7.843, 16.222], [-7.924, -17.254, 16.222], [-4.754, -14.117, 16.222], [-2.124, -2.102, 16.222], [-8.463, -20.925, 16.222], [-5.294, -17.788, 16.222], [-2.124, -8.376, 16.222], [-5.294, -5.239, 16.222], [-2.124, -14.65, 16.222], [-5.294, -11.514, 16.222], [-3.17, -6.274, 14.777], [-6.339, -3.137, 14.777], [-3.17, 0.0, 14.777], [-3.17, -12.548, 14.777], [-6.339, -9.411, 14.777], [-3.17, -18.822, 14.777], [-6.339, -15.685, 14.777], [-3.709, -3.671, 14.777], [-0.539, -0.534, 14.777], [-6.878, -19.356, 14.777], [-3.709, -9.945, 14.777], [-6.878, -6.808, 14.777], [-3.709, -16.219, 14.777], [-6.878, -13.082, 14.777], [-3.17, -3.137, 12.402], [-3.17, -21.959, 12.402], [-6.339, -18.822, 12.402], [-3.17, -9.411, 12.402], [-6.339, -6.274, 12.402], [-3.17, -15.685, 12.402], [-6.339, -12.548, 12.402], [-3.709, -0.534, 12.402], [-3.709, -19.356, 12.402], [-6.878, -16.219, 12.402], [-3.709, -6.808, 12.402], [-0.539, -3.671, 12.402], [-3.709, -13.082, 12.402], [-6.878, -9.945, 12.402], [-4.754, -4.706, 10.95], [-1.585, -1.568, 10.95], [-7.924, -20.391, 10.95], [-4.754, -10.98, 10.95], [-1.585, -7.843, 10.95], [-4.754, -17.254, 10.95], [-7.924, -14.117, 10.95], [-5.294, -2.102, 10.95], [-5.294, -20.925, 10.95], [-8.463, -17.788, 10.95], [-5.294, -8.376, 10.95], [-2.124, -5.239, 10.95], [-5.294, -14.65, 10.95], [-2.124, -11.514, 10.95], [-4.754, -1.568, 8.539], [-4.754, -20.391, 8.539], [-7.924, -17.254, 8.539], [-4.754, -7.843, 8.539], [-1.585, -4.706, 8.539], [-4.754, -14.117, 8.539], [-1.585, -10.98, 8.539], [-8.463, -20.925, 8.539], [-5.294, -17.788, 8.539], [-2.124, -14.65, 8.539], [-5.294, -5.239, 8.539], [-2.124, -2.102, 8.539], [-5.294, -11.514, 8.539], [-2.124, -8.376, 8.539], [-6.339, -3.137, 7.0], [-6.339, -21.959, 7.0], [-3.17, -18.822, 7.0], [-6.339, -9.411, 7.0], [-3.17, -6.274, 7.0], [-6.339, -15.685, 7.0], [-3.17, -12.548, 7.0], [-0.539, -0.534, 7.0], [-6.878, -19.356, 7.0], [-3.709, -16.219, 7.0], [-6.878, -6.808, 7.0], [-3.709, -3.671, 7.0], [-6.878, -13.082, 7.0], [-3.709, -9.945, 7.0]]}, "structure_after_dft": {"cell_A": [[-6.339, 0.0, 0.0], [-3.17, -21.959, 0.0], [0.0, 0.0, 33.186]], "symbols": ["W", "S", "S", "W", "S", "S", "W", "S", "S", "W", "S", "S", "W", "S", "S", "W", "S", "S", "W", "S", "S", "W", "S", "S", "W", "S", "S", "W", "S", "S", "W", "S", "S", "W", "S", "S", "W", "S", "S", "W", "S", "S", "W", "S", "S", "W", "S", "S", "Ga", "Ga", "Ga", "Ga", "Ga", "Ga", "Ga", "Ga", "Ga", "Ga", "Ga", "Ga", "Ga", "Ga", "Ga", "Ga", "Ga", "Ga", "Ga", "Ga", "Ga", "Ga", "Ga", "Ga", "Ga", "Ga", "Ga", "Ga", "Ga", "Ga", "Ga", "Ga", "Ga", "Ga", "Ga", "Ga", "Ga", "Ga", "Ga", "Ga", "Ga", "Ga", "Ga", "Ga", "Ga", "Ga", "Ga", "Ga", "Ga", "Ga", "Ga", "Ga", "Ga", "Ga", "Ga", "Ga", "Ga", "Ga", "Ga", "Ga", "Ga", "Ga", "Ga", "Ga", "Ga", "Ga", "Ga", "Ga", "Ga", "Ga", "Ga", "Ga", "Ga", "Ga", "Ga", "Ga", "Ga", "Ga", "Ga", "Ga", "Ga", "Ga", "Ga", "Ga", "Ga", "Ga", "Ga", "Ga", "Ga", "Ga", "Ga", "Ga", "Ga", "Ga", "Ga", "Ga", "Ga", "Ga", "Ga", "Ga", "Ga", "Ga", "Ga", "Ga", "Ga", "Ga", "Ga", "Ga", "Ga", "Ga", "Ga", "Ga"], "positions_A": [[-12.958, -27.712, 24.569], [-12.957, -25.862, 26.104], [-12.961, -25.896, 22.972], [-9.791, -27.703, 24.577], [-9.792, -25.858, 26.107], [-9.788, -25.892, 22.969], [-11.374, -24.962, 24.529], [-11.373, -23.145, 26.11], [-11.372, -23.117, 22.974], [-12.958, -22.22, 24.56], [-12.958, -20.411, 26.144], [-12.959, -20.368, 23.011], [-8.206, -24.964, 24.538], [-8.204, -23.144, 26.113], [-8.207, -23.12, 22.987], [-9.79, -22.214, 24.56], [-9.789, -20.408, 26.142], [-9.79, -20.363, 23.005], [-11.375, -19.473, 24.593], [-11.379, -17.677, 26.201], [-11.368, -17.61, 23.069], [-8.203, -19.474, 24.593], [-8.198, -17.677, 26.201], [-8.211, -17.61, 23.07], [-9.789, -16.729, 24.672], [-9.786, -14.913, 26.251], [-9.789, -14.888, 23.122], [-11.371, -13.98, 24.696], [-11.374, -12.15, 26.274], [-11.37, -12.147, 23.154], [-6.619, -16.729, 24.65], [-6.62, -14.918, 26.243], [-6.617, -14.877, 23.113], [-8.204, -13.98, 24.688], [-8.201, -12.153, 26.27], [-8.206, -12.149, 23.137], [-9.786, -11.234, 24.711], [-9.787, -9.366, 26.219], [-9.789, -9.449, 23.09], [-6.62, -11.235, 24.703], [-6.621, -9.37, 26.216], [-6.619, -9.445, 23.08], [-8.204, -8.492, 24.624], [-8.206, -6.633, 26.151], [-8.202, -6.694, 23.017], [-5.035, -8.492, 24.629], [-5.034, -6.631, 26.154], [-5.039, -6.694, 23.028], [-5.98, -6.207, 19.379], [-3.06, -2.947, 20.079], [0.108, 0.211, 19.576], [-6.416, -12.612, 20.502], [-3.082, -9.434, 19.908], [-6.445, -18.646, 20.369], [-3.114, -15.498, 19.627], [-0.515, -3.694, 19.779], [-3.769, -0.431, 20.414], [-4.033, -19.268, 19.338], [-6.86, -10.108, 19.734], [-3.56, -6.864, 20.354], [-6.917, -16.048, 20.202], [-3.556, -12.998, 20.464], [-1.436, -7.876, 18.531], [-4.457, -4.45, 18.446], [-1.491, -1.55, 18.494], [-7.772, -13.958, 18.5], [-4.764, -11.307, 18.614], [-7.821, -20.059, 18.512], [-4.993, -17.01, 18.541], [-2.107, -5.389, 18.628], [-5.196, -1.998, 18.62], [-5.519, -21.138, 18.553], [-2.222, -11.6, 18.516], [-5.155, -8.547, 18.567], [-8.528, -17.632, 18.554], [-5.253, -14.327, 18.64], [-1.585, -4.706, 16.177], [-4.754, -1.568, 16.177], [-4.754, -20.391, 16.177], [-1.585, -10.98, 16.177], [-4.754, -7.843, 16.177], [-7.924, -17.254, 16.177], [-4.754, -14.117, 16.177], [-2.124, -2.102, 16.177], [-8.463, -20.925, 16.177], [-5.294, -17.788, 16.177], [-2.124, -8.376, 16.177], [-5.294, -5.239, 16.177], [-2.124, -14.65, 16.177], [-5.294, -11.514, 16.177], [-3.17, -6.274, 14.741], [-6.339, -3.137, 14.741], [-3.17, 0.0, 14.741], [-3.17, -12.548, 14.741], [-6.339, -9.411, 14.741], [-3.17, -18.822, 14.741], [-6.339, -15.685, 14.741], [-3.709, -3.671, 14.741], [-0.539, -0.534, 14.741], [-6.878, -19.356, 14.741], [-3.709, -9.945, 14.741], [-6.878, -6.808, 14.741], [-3.709, -16.219, 14.741], [-6.878, -13.082, 14.741], [-3.17, -3.137, 12.354], [-3.17, -21.959, 12.354], [-6.339, -18.822, 12.354], [-3.17, -9.411, 12.354], [-6.339, -6.274, 12.354], [-3.17, -15.685, 12.354], [-6.339, -12.548, 12.354], [-3.709, -0.534, 12.354], [-3.709, -19.356, 12.354], [-6.878, -16.219, 12.354], [-3.709, -6.808, 12.354], [-0.539, -3.671, 12.354], [-3.709, -13.082, 12.354], [-6.878, -9.945, 12.354], [-4.754, -4.706, 10.904], [-1.585, -1.568, 10.904], [-7.924, -20.391, 10.904], [-4.754, -10.98, 10.904], [-1.585, -7.843, 10.904], [-4.754, -17.254, 10.904], [-7.924, -14.117, 10.904], [-5.294, -2.102, 10.904], [-5.294, -20.925, 10.904], [-8.463, -17.788, 10.904], [-5.294, -8.376, 10.904], [-2.124, -5.239, 10.904], [-5.294, -14.65, 10.904], [-2.124, -11.514, 10.904], [-4.754, -1.568, 8.49], [-4.754, -20.391, 8.49], [-7.924, -17.254, 8.49], [-4.754, -7.843, 8.49], [-1.585, -4.706, 8.49], [-4.754, -14.117, 8.49], [-1.585, -10.98, 8.49], [-8.463, -20.925, 8.49], [-5.294, -17.788, 8.49], [-2.124, -14.65, 8.49], [-5.294, -5.239, 8.49], [-2.124, -2.102, 8.49], [-5.294, -11.514, 8.49], [-2.124, -8.376, 8.49], [-6.339, -3.137, 6.933], [-6.339, -21.959, 6.933], [-3.17, -18.822, 6.933], [-6.339, -9.411, 6.933], [-3.17, -6.274, 6.933], [-6.339, -15.685, 6.933], [-3.17, -12.548, 6.933], [-0.539, -0.534, 6.933], [-6.878, -19.356, 6.933], [-3.709, -16.219, 6.933], [-6.878, -6.808, 6.933], [-3.709, -3.671, 6.933], [-6.878, -13.082, 6.933], [-3.709, -9.945, 6.933]]}}], "notes_on_the_results": {"notes": ["in the first cell, the contact's top atoms have rearranged, by up to 1.67 Å over the learned potential's relaxation and DFT's, while the slab's underside was held flat, so the barriers include any change that this makes in the contact", "in the second cell, the contact's top atoms have rearranged, by up to 0.77 Å over the learned potential's relaxation and DFT's, while the slab's underside was held flat, so the barriers include any change that this makes in the contact"]}, "run_times": ["starting structure from the learned potential PET-MAD, 2 runs (132 to 160 atoms): 86 to 122 s each on 16 vCPUs (AMD EPYC, Intel Xeon).", "r²SCAN+rVV10 relaxation in our DFT code, 3 runs (132 to 160 atoms): 571 to 3,709 s each on 60 vCPUs (AMD EPYC).", "r²SCAN+rVV10 single point in our DFT code, 2 runs (132 to 160 atoms): 265 to 421 s each on 60 vCPUs (AMD EPYC).", "r²SCAN+rVV10 single points on the whole and its two parts in our DFT code, 2 runs (132 to 160 atoms): 355 to 444 s each on 60 vCPUs (AMD EPYC).", "single point in r²SCAN+rVV10, in our DFT code (84 atoms): 160 s on 16 vCPUs (Intel Xeon).", "single point in r²SCAN+rVV10, in our DFT code (112 atoms): 186 s on 32 vCPUs (Intel Xeon)."]}